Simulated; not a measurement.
{"formula": "MnPd2Te6", "space_group": "C2/m", "property": "one free layer's structure and bands, and the energy to peel it off the crystal", "method": {"name": "r²SCAN+rVV10", "program": "dft", "known_error": "Layers with moments or a Hubbard U are all but untested against measurement, and in our tests of r²SCAN+rVV10 on others its exfoliation energies lay within the wide scatter of measurements for three crystals and 35% under the one measurement for a fourth, and of gapless layers only graphene has been compared, whose work function it put 0.3 eV too low."}, "notes": ["The layer's values leave out spin–orbit coupling.", "The free layer keeps the order of spins that it has within the crystal, and no other was tried.", "r²SCAN can give a metal moments that the real one lacks, so the layer's may be false, and so may the bands that it has with them.", "The shortest contact between the crystal's layers is Te–Te.", "The layer was relaxed with about 14 Å of vacuum between its images, keeping its symmetry, and wasn't tested for distortions or unstable vibrations. Its cell is converged to about 0.3% by its stress, with any steps made between relaxations in fixed cells.", "The space group and the ground state are the bulk crystal's, as are the sizes of the errors in the later notes, though their warnings about the method hold for the layer too.", "The remaining notes are on the crystal's structure and ground state.", "r²SCAN+rVV10 can give a metal moments that are too large, or that the real one lacks, and can choose the wrong order."], "caution": "Some of these results are doubtful; see the notes after them.", "values": {"exfoliation_energy_meV_per_Å2": 25.9, "exfoliation_energy_meV_per_atom": 116, "exfoliation_energy_from_a_better_stacking_meV_per_Å2": 32.2, "layer_band_gap_eV": 0.0, "layer_states_at_fermi_level_per_eV_per_atom": 0.31, "layer_work_function_eV": 4.69, "layer_magnetic_order": "ferromagnetic", "layer_net_moment_μB_per_formula_unit": 3.03, "layer_thickness_between_outermost_nuclei_Å": 3.0, "layer_strain_when_freed_percent": {"least": -1.3, "greatest": -0.3}, "layer_spacing_in_the_crystal_Å": 5.96, "shortest_contact_between_layers_Å": 3.58}, "structure": {"free_layer": {"layer_group_in_its_standard_setting": "c2/m11", "cell": {"a": 3.927, "b": 10.283, "gamma": 101.01}, "columns": ["element", "x", "y", "height_Å", "moment_within_its_sphere_μB"], "atoms": [["Mn", 0.0, 0.0, 0.0, 3.49], ["Pd", 0.6657, 0.3314, -0.002, 0.01], ["Pd", 0.3343, 0.6686, 0.002, 0.01], ["Te", 0.5541, 0.1081, -1.501, -0.14], ["Te", 0.8888, 0.7776, -1.466, -0.08], ["Te", 0.2221, 0.4441, -1.417, 0.04], ["Te", 0.7779, 0.5558, 1.417, 0.04], ["Te", 0.1112, 0.2224, 1.466, -0.08], ["Te", 0.446, 0.8919, 1.501, -0.14]], "relaxed_in": "r²SCAN+rVV10"}, "bulk_crystal": {"cell": {"a": 12.014, "b": 3.979, "c": 11.079, "beta": 115}, "sites": [["Mn", "2a", 0, 0, 0], ["Pd", "4i", 0.3344, 0, 0.6681], ["Te", "4i", 0.0015, 0, 0.7567], ["Te", "4i", 0.3302, 0, 0.9093], ["Te", "4i", 0.3306, 0, 0.4252]], "relaxed_in": "r²SCAN+rVV10", "starting_structure": "a calculated one from the Alexandria database"}}, "ground_state": {"method": "r²SCAN+rVV10", "program": "dft", "energy_above_hull_meV_per_atom": 55, "magnetic_order": "ferromagnetic", "kind_of_order_is_decided_in_this_method": false}, "notes_on_the_results": {"notes": ["By an estimate from runs of rigid layers, the crystal would gain 6.3 meV/Å² by sliding its layers to another stacking.", "The remaining notes are on the crystal's structure and ground state.", "The magnetic order is undecided, since the lowest states are too close to rank with confidence."]}, "run_times": {"this_property": ["r²SCAN+rVV10 single point, 50 runs (9 atoms, spin-polarised): from 21 s (84 k-points, cell with vacuum) to 4.7 min (924 k-points) on 16 vCPUs, summing to 82 min.", "r²SCAN+rVV10 relaxation in a fixed cell, 4 runs (9 atoms, 84 k-points, spin-polarised, cell with vacuum): from 35 s (5 steps) to 65 s (6 steps) on 16 vCPUs, summing to 3.0 min.", "r²SCAN+rVV10 single point with band energies (9 atoms, 84 k-points, bands at 96 k-points, spin-polarised, cell with vacuum): 43 s on 16 vCPUs (AMD EPYC).", "Together these used 23 vCPU-hours."]}}